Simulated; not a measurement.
{"formula": "Zr5AlSb3", "space_group": "P6_3/mcm", "property": "surface energy and work function", "of": {"face": "(1 0 -1 1)", "terminations": ["Zr, with Al at 0.09 Å beneath it as cut", "Sb, with Zr at 0.13 Å beneath it as cut"]}, "method": {"name": "r²SCAN on a slab", "program": "dft", "known_error": "In our r²SCAN tests, work functions were 0.2 eV too low on average and up to 0.7 (37 faces of 16 crystals), and five elements' mean surface energies within 21% of measurement; compounds' are untested."}, "notes": ["The surface stress is rough: in our test on one face of a metal, it went from 0.8 to 1.9 N/m with the mesh and the thickness.", "The cut breaks 20.5 Zr–Sb (2.97 to 3.09 Å), 19.3 Zr–Zr (2.92 to 3.75 Å), 3.6 Zr–Al (2.77 Å) and 1.2 Al–Al (2.92 Å) bonds per nm², for the two new faces together.", "The slab's two sides differ, so its energy and stress are their means, and any pair of numbers is in the order of the terminations.", "The slab is bare and stoichiometric. A learned potential (PET-OMat) chose its cut and starting positions, from which r²SCAN relaxed it, with its middle held. A reconstruction may have been missed, and no other thickness was tried.", "The values leave out spin–orbit coupling."], "values": {"mean_surface_energy_J_per_m2": 1.52, "work_function_eV": [3.74, 3.85], "mean_tensile_surface_stress_averaged_over_directions_N_per_m": 1.3, "outer_atoms_move_out_from_slab_middle_A": [{"Zr": -0.27}, {"Sb": -0.01}]}, "structure": {"cell": {"a": 8.691, "c": 5.842}, "sites": [["Zr", "4d", "1/3", "2/3", 0], ["Zr", "6g", 0.2702, 0, 0.25], ["Al", "2b", 0, 0, 0], ["Sb", "6g", 0.6124, 0, 0.25]], "relaxed_in": "r²SCAN", "starting_structure": "a calculated one from the Materials Project", "slab": {"atoms": 54, "thickness_A": 13.8, "surface_cell": {"a": 8.69, "b": 10.47, "gamma": 65.5}}}, "ground_state": {"method": "r²SCAN", "program": "dft", "energy_above_hull_meV_per_atom": 0, "magnetic_order": "none"}, "notes_on_the_results": {"notes": ["Another cut of this face gives 1.53 J/m².", "Another cut of this face gives 1.54 J/m², as the mean of its two sides."]}, "run_times": {"this_property": ["The learned potential PET-OMat, first guess at the structure, which DFT may not use (18 atoms): 11 s on 4 vCPUs (Intel Xeon).", "The learned potential PET-OMat, screening and relaxations of candidate slabs, 4 runs: from 68 s (at most 166 atoms, 1 face) to 3.2 min (at most 112 atoms, 12 faces) on 16 vCPUs, summing to 7.3 min.", "r²SCAN relaxation in a fixed cell, 2 runs (cell with vacuum): 4 s (36 atoms, 35 k-points, 4 steps) and 10 s (72 atoms, 15 k-points, 10 steps) on one H100 GPU.", "r²SCAN single point, 3 runs: from 1.9 min (36 atoms, 70 k-points, cell with vacuum) to 3.0 min (36 atoms, 336 k-points) on 4 vCPUs, summing to 6.9 min.", "r²SCAN single point (72 atoms, 28 k-points, cell with vacuum): 6 s on one H100 GPU.", "r²SCAN relaxation in a fixed cell, 4 runs (cell with vacuum): from 40 s (36 atoms, 25 k-points, 6 steps) to 5.2 min (108 atoms, 12 k-points, 6 steps) on 16 vCPUs, summing to 11 min.", "r²SCAN single point, 7 runs: from 16 s (18 atoms, 588 k-points) to 4.0 min (108 atoms, 24 k-points, cell with vacuum) on 16 vCPUs, summing to 14 min.", "Together these used 9.3 vCPU-hours and 21 s of an H100.", "These runs were for 6 cuts of its faces together."]}}